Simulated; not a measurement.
{"formula": "BaSrAgAu", "space_group": "F-43m", "property": "plasma frequency and Fermi velocity", "method": {"name": "r²SCAN", "program": "The DFT code and BoltzTraP2 26.3.1", "known_error": "In our tests on 28 metals, its plasma frequencies missed the measured ones by 13% in the median and were mostly too high, most of all in the magnets Fe and FeSn, at 1.7 and 2.6 times the measured."}, "notes": ["BoltzTraP2 interpolated the bands from 72 irreducible k-points. The sums over the Fermi surface are at 300 K, without spin–orbit coupling. The plasma frequency is Drude's, unscreened. All electrons are taken to have one mean free path λ, which isn't calculated. Correlations that make electrons heavier are left out."], "values": {"plasma_frequency_eV": 4.45, "rms_fermi_velocity_1e5_m_per_s": 5.57, "resistivity_times_mean_free_path_1e-16_ohm_m2": 14.2}, "structure": {"cell": {"a": 7.89}, "sites": [["Ba", "4a", 0, 0, 0], ["Sr", "4b", 0.5, 0.5, 0.5], ["Ag", "4c", 0.25, 0.25, 0.25], ["Au", "4d", 0.75, 0.75, 0.75]], "relaxed_in": "r²SCAN", "starting_structure": "a calculated one from the Alexandria database"}, "ground_state": {"method": "r²SCAN", "program": "dft", "energy_above_hull_meV_per_atom": 63, "magnetic_order": "none"}, "notes_on_the_results": {"notes": ["On their own k-mesh, these sums have 0.75 states per eV and atom at the Fermi level."]}, "run_times": {"this_property": ["r²SCAN single point with band energies, 3 runs (4 atoms, 7×7×7 k-mesh): from 13 s (bands at 35 k-points) to 25 s (bands at 320 k-points) on 4 vCPUs (Intel Xeon), summing to 56 s.", "BoltzTraP2, band interpolation and Boltzmann transport, 2 runs (4 atoms, 3 bands): 5 s (35 irreducible k-points) and 6 s (72 irreducible k-points) on 4 vCPUs (AMD EPYC).", "Together these used 4.5 vCPU-minutes."]}}